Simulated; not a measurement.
{"formula": "MnSe3O9", "space_group": "Cc", "property": "Bader charges", "method": {"name": "r²SCAN+U (U = 1.7 eV on Mn), with Bader's analysis of the density", "program": "our DFT code", "known_error": "In our tests on over 100 crystals, our DFT code's and VASP's mean charges of an element differed by 0.01 e in the median, and by about 0.3 e at most, in perchlorates, where our DFT code's match a calculation with all the electrons."}, "notes": ["Sites are numbered by element in the order of the structure's list, and are given only where an element's atoms differ by 0.05 e or more.", "A Bader charge is not an oxidation state: in a salt it's usually smaller, and in an alloy it also counts how the atoms share the space.", "Our own script averages the atoms' charges, and gives any maximum of the density on a bond between two like atoms of a non-metal or metalloid to those atoms.", "The remaining notes are on the crystal's structure and ground state.", "In our tests on oxides of divalent Mn or Ni, the gap in r²SCAN with a U was mostly too narrow, by up to 1.8 eV.", "r²SCAN+U can choose the wrong magnetic order, or give one to a crystal that really has none."], "values": {"mean_charges_e": {"Mn": 1.67, "Se": 2.62, "O": -1.06}, "charges_of_unlike_sites_e": {"Se1": 2.05, "Se2": 2.89, "Se3": 2.92, "O1": -1.08, "O2": -1.09, "O3": -1.1, "O4": -1.02, "O5": -1.01, "O6": -1.1, "O7": -0.99, "O8": -1.08, "O9": -1.08}, "mean_basin_volumes_Å3": {"Mn": 10.4, "Se": 11.5, "O": 17.2}}, "structure": {"cell": {"a": 13.895, "b": 7.491, "c": 9.715, "beta": 125.8}, "sites": [["Mn", "4a", 0, 0.1983, 0], ["Se", "4a", 0.1374, 0.4302, 0.8209], ["Se", "4a", 0.2675, 0.0062, 0.7844], ["Se", "4a", 0.3542, 0.3526, 0.7009], ["O", "4a", 0.0486, 0.3294, 0.8536], ["O", "4a", 0.0577, 0.4294, 0.1656], ["O", "4a", 0.1357, -0.0028, 0.1055], ["O", "4a", 0.2138, 0.3748, 0.537], ["O", "4a", 0.2773, 0.1175, 0.9327], ["O", "4a", 0.3263, 0.1913, 0.3306], ["O", "4a", 0.3645, 0.1211, 0.7422], ["O", "4a", 0.383, 0.4584, 0.8662], ["O", "4a", 0.4528, 0.3901, 0.6667]], "relaxed_in": "r²SCAN+U (U = 1.7 eV on Mn)", "starting_structure": "a calculated one from the Alexandria database"}, "ground_state": {"method": "r²SCAN+U", "program": "our DFT code", "energy_above_hull_meV_per_atom": 116, "magnetic_order": "antiferromagnetic"}, "notes_on_the_results": {"notes": ["The basins leave out 2% of the cell, where the density is under 0.001 electrons per bohr³."]}, "run_times": {"this_property": ["Our DFT code, r²SCAN+U single point with Bader charges (52 atoms, 64 k-points, spin-polarised): 9.0 min on 16 vCPUs (AMD EPYC)."]}}